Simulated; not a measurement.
{"formula": "NaCuNpSe3", "space_group": "Cmcm", "property": "refractive index and optical absorption", "method": {"name": "r²SCAN by independent particles, moved to HSE06's gap, without excitons, local fields, phonons or spin–orbit coupling", "program": "dft", "known_error": "We have no test on magnets, and in our tests on 54 other crystals with direct gaps over 1.2 eV, it missed the refractive index measured below the gap by 3% on average."}, "notes": ["In a magnet one shift for all transitions is crude, and those within an ion's own shell, which colour many such crystals, are missing. With Np, spin–orbit coupling could lower the edge by anything from almost nothing to about 1.2 eV, and no value from this spectrum is corrected for that. If p, d or f levels of Np form a band edge, spin–orbit coupling mixes them, which can brighten a weak or forbidden transition, though not one that parity forbids, and can shrink the spread between polarisations. r²SCAN misplaces the f levels of Np, so the transitions from or to them are unreliable.", "Spin–orbit coupling, which is left out, splits a partly filled f shell, and may change the gap and this spectrum markedly.", "The onsets share the error of HSE06's gap. We have no test on such magnets, and in our tests on four magnetic dioxides of actinides HSE06 missed the measured gap by 0.3 eV on average.", "The remaining notes are on the crystal's structure and ground state.", "A partly filled 5f shell has several states in r²SCAN, and a calculation can end in one that is up to 0.1 eV per atom above the lowest, with another gap and another ranking of the magnetic orders.", "The ground state's moments on neptunium are the spins alone, without the orbital moments that spin–orbit coupling brings. The real moments on neptunium, and their order, may be quite different, or they may vanish.", "r²SCAN puts the filled 5f levels of neptunium too high and the empty ones too low, so the real gap may be much wider than r²SCAN's.", "With spin–orbit coupling a gap in r²SCAN is usually too narrow, so it needn't be nearer the real one than the gap without.", "r²SCAN can choose the wrong magnetic order, or give one to a crystal that really has none."], "caution": "Some of these results are doubtful; see the notes after them.", "structure": {"cell": {"a": 4.065, "b": 13.426, "c": 10.684}, "sites": [["Na", "4c", 0, 0.2467, 0.25], ["Cu", "4c", 0, 0.5266, 0.25], ["Np", "4a", 0, 0, 0], ["Se", "4c", 0, 0.9211, 0.25], ["Se", "8f", 0, 0.3646, 0.5709]], "relaxed_in": "r²SCAN", "starting_structure": "a calculated one from the Alexandria database"}, "values": {"refractive_index_at_long_wavelengths": 2.67, "electronic_permittivity": 7.11, "refractive_index_at_589_nm": 3.29, "refractive_index_at_589_nm_by_polarisation": {"along a": 3.52, "along b": 2.79, "along c": 3.53}, "birefringence_at_long_wavelengths": 0.356, "birefringence_at_589_nm": 0.736, "abbe_number": null, "onset_of_direct_absorption_at_1_per_μm_eV": 1.9, "onset_above_band_gap_eV": 0.14, "onset_of_direct_absorption_at_10_per_μm_eV": 2.18, "direct_absorption_at_589_nm_per_μm": 6.0, "efficiency_of_an_ideal_solar_cell_0.5_μm_thick_by_direct_absorption_percent": 23.1}, "ground_state": {"method": "r²SCAN", "program": "dft", "energy_above_hull_meV_per_atom": 0, "magnetic_order": "antiferromagnetic"}, "notes_on_the_results": {"notes": ["Every transition is moved up by 0.88 eV, which makes the least direct gap 1.80 eV, as in HSE06. The band gap in HSE06 is 1.76 eV, and without phonons nothing is absorbed between the two.", "The transition across r²SCAN's least direct gap is forbidden or nearly so: its Kane energy 2|p|²/m is under 0.01 eV. The first transition at that point whose mean Kane energy is 1 eV or more lies 1.95 eV higher.", "Some polarisation reaches 1 per μm at 1.87 eV, and at 2.12 eV all of them do, a spread of 0.25 eV. By axis, it is first reached at 1.87 eV along a, 2.12 eV along b and 1.96 eV along c.", "Up to 9 eV, the mean ε₂, smoothed by 0.1 eV, has peaks of 5.7 at 2.7 eV, 5.1 at 3.4 eV and 7.0 at 4.8 eV.", "Light of 589 nm lies above the direct gap, so the index there is the real part of a complex one, which we haven't tested and which can change fast with the wavelength. The mean index rises by 0.0625 from 656 to 486 nm, for an Abbe number of 36.7, which doesn't count, since the crystal absorbs at or near those wavelengths.", "Sunlight (AM1.5G) offers 20.8 mA/cm² above the band gap of 1.76 eV, of which a film 500 nm thick on a mirror, with no reflection at its front, absorbs 17.3. With only the radiative loss of a perfect absorber with that gap, a film's efficiency would be 23.1%.", "The remaining notes are on the crystal's structure and ground state.", "The ground state's band edges weren't searched for again with spin–orbit coupling, so its gap with that may be too wide."]}, "run_times": {"this_property": ["HSE06 single point with band energies, 2 runs (24 atoms, 12 k-points, bands at 5 k-points, spin-polarised): 17 to 29 min each on 32 vCPUs (Intel Xeon).", "PBEsol+U single point, 2 runs (24 atoms, 6 k-points, spin-polarised): 66 s to 2.2 min each on 4 vCPUs (Intel Xeon).", "PBEsol+U search for the lowest filling of the orbitals (24 atoms, 6 k-points, spin-polarised, light settings): 11 min on 4 vCPUs (Intel Xeon).", "r²SCAN single point with independent-particle optics, 2 runs (24 atoms, 72 k-points, spin-polarised): 2.0 min (1 k-point for the optics, 84 empty bands) and 66 min (155 empty bands, k·p interpolation between the k-points) on 16 vCPUs (Intel Xeon).", "Together these used 44 vCPU-hours."]}}